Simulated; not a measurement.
{"formula": "Li2PbGeS4", "space_group": "I-42m", "property": "an insulator's gap by self-consistent GW, with excitons in the screening", "method": {"name": "QSGW with the vertex, starting from the crystal as relaxed in r²SCAN", "program": "VASP 6.6.1; our DFT code", "as_run": ["QSGW with the vertex, by VASP on top of our DFT code's G₀W₀, on the structure that r²SCAN relaxed in our DFT code, without spin–orbit coupling or phonons. Starting from HSE06, the levels and orbitals are iterated in both G and the screening, first plainly and then with the attraction between electrons and holes in the screening."], "by_quantity": ["band gap, least direct gap: QSGW with the vertex"], "in_general": "Quasiparticle self-consistent GW, with a vertex that adds the attraction between electrons and holes to its screening, and so removes most of plain QSGW's excess. A like method missed measured gaps by 0.3 eV on average over 101 crystals (Großmann and colleagues, 2025). Spin–orbit coupling and phonons, which both narrow gaps, are left out. Our DFT code calculates the first step and VASP the further cycles. Our own scripts extrapolate the first step in plane waves and k-points, add the cycles' change, corrected for their coarse mesh, and interpolate onto denser bands.", "caveats": ["The vertex's step is from 8 k-points, with 27 filled bands and 46 empty ones. The numerical error is about ±0.19 eV, its largest part from the vertex's bands and cycles."]}, "notes": ["QSGW with the vertex, by VASP on top of our DFT code's G₀W₀, on the structure that r²SCAN relaxed in our DFT code, without spin–orbit coupling or phonons. Starting from HSE06, the levels and orbitals are iterated in both G and the screening, first plainly and then with the attraction between electrons and holes in the screening.", "The attraction between electrons and holes makes the electrons screen more strongly, and that is what narrows the gap.", "Spin–orbit coupling on Pb can narrow the gap by tenths of an eV or more where its p or d states form a band edge, above all a degenerate one."], "structure": {"cell": {"a": 6.523, "c": 7.871}, "sites": [["Li", "4d", 0, 0.5, 0.25], ["Pb", "2a", 0, 0, 0], ["Ge", "2b", 0, 0, 0.5], ["S", "8i", 0.197, 0.197, 0.3388]], "relaxed_in": "r²SCAN", "starting_structure": "a measured one from the Crystallography Open Database"}, "values": {"band_gap_by_QSGW_with_the_vertex_in_eV": 3.8, "least_direct_gap_by_QSGW_with_the_vertex_in_eV": 3.9}, "notes_on_the_results": {"notes": ["Band gap by QSGW with the vertex: 3.80 eV, indirect, from the zone-boundary point k = (0.5, 0, 0.5) to a point near k = (0.67, 0, 0.16). The least direct gap is 3.90 eV, at a point near k = (0.65, 0, 0.21). Other k-points, in another valley or along a flat band, lie so near an edge in energy that whether the gap is direct is too close to tell. Here k is in the reciprocal axes of the conventional cell.", "Between the two edge states HSE06 gives a gap of 3.10 eV, one step of GW from it gives 3.67, QSGW gives 4.14 and QSGW with the vertex gives 3.80."], "on_the_method": {"uncertainty_of_the_calculation": {"band gap": "0.19 eV"}}}, "run_times": {"this_calculation": ["Our DFT code, G₀W₀@HSE06 quasiparticle energies with their ground state, 2 runs (8 atoms, 409 bands, 100 eV screening cutoff): 5.1 min (16 k-points) and 9.7 min (32 k-points) on 4 vCPUs (Intel Xeon).", "Our DFT code, G₀W₀@r²SCAN quasiparticle energies with their ground state, 4 runs (8 atoms, 4 k-points): from 22 s (409 bands, 100 eV screening cutoff) to 12 min (1,627 bands, 260 eV screening cutoff) on 4 vCPUs (Intel Xeon), summing to 16 min.", "Our DFT code, r²SCAN single point with band energies (8 atoms, 75 k-points, bands at 5 k-points): 7 s on 4 vCPUs (Intel Xeon)."]}}